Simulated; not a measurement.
{"formula": "FeNiZn2", "space_group": "P4/mmm", "property": "electric field gradients and quadrupole couplings", "method": {"name": "r²SCAN", "program": "our DFT code", "known_error": "In our tests on 74 crystals, none a known magnet or with a U, 83 quadrupole couplings lay typically 10% from the measured ones, but small ones can be far off, and in four salts with nearly degenerate d orbitals Fe's Mössbauer splittings were mostly 1.6 to 3 times too large."}, "notes": ["The gradients are for atoms at rest. Vzz is the tensor's principal value of largest size. A coupling is the size of eQVzz/h, for the isotope's tabulated quadrupole moment Q (Stone, IAEA, INDC(NDS)-0833, 2021).", "The gradient at Ni is less sure than the known error says. In our repeats of gradients over 0.3 × 10²¹ V/m² that passed our other checks, our DFT code's and VASP's sizes differed by over a quarter at 17 of 48 sites of Ni and 12 of 44 of Ir, against 4% of all others.", "The gradients are those of the magnetic state, whose order, uneven filling of the orbitals or slight distortion can give a site a gradient or an asymmetry that the structure's symmetry forbids. Where it makes a site's atoms differ, the largest is given. An NQR line leaves out the hyperfine field of that order, which would split it.", "The remaining notes are on the crystal's structure and ground state.", "r²SCAN puts the magnetic metals Cr, Fe and Co too low in energy beside many of their compounds, so one that has been made can seem unstable, most of all where that element is among its competing phases.", "r²SCAN can give a metal moments that are too large, or that the real one lacks, and can choose the wrong order."], "caution": "Some of these results are doubtful; see the notes after them.", "structure": {"cell": {"a": 2.613, "c": 7.096}, "sites": [["Fe", "1a", 0, 0, 0], ["Ni", "1b", 0, 0, 0.5], ["Zn", "2h", 0.5, 0.5, 0.264]], "relaxed_in": "r²SCAN", "starting_structure": "a calculated one from the Alexandria database"}, "values": {"sites": {"Fe": {"Vzz_1e21_V_per_m2": 6.14, "asymmetry": 0.0}, "Ni": {"Vzz_1e21_V_per_m2": 2.95, "asymmetry": 0.0, "isotope": "61Ni", "quadrupole_coupling_size_MHz": 11.6, "highest_NQR_line_MHz": 5.78}, "Zn": {"Vzz_1e21_V_per_m2": -2.47, "asymmetry": 0.0, "Vzz_axis": "along c", "isotope": "67Zn", "quadrupole_coupling_size_MHz": 7.28, "highest_NQR_line_MHz": 2.18}}}, "ground_state": {"method": "r²SCAN", "program": "our DFT code", "energy_above_hull_meV_per_atom": 57, "magnetic_order": "ferromagnetic", "kind_of_order_is_decided_in_this_method": false}, "notes_on_the_results": {"notes": ["At Fe and Ni, a coarser mesh of k-points may change the gradient by up to a quarter, or by 0.04 × 10²¹ V/m² where it is small.", "The remaining notes are on the crystal's structure and ground state.", "The magnetic order is undecided, since the lowest states are too close to rank with confidence."]}, "run_times": {"this_property": ["Our DFT code, r²SCAN single point with electric field gradients, 2 runs (4 atoms, spin-polarised): 34 s (7,744 k-points) and 76 s (19,800 k-points) on 16 vCPUs (AMD EPYC)."]}}